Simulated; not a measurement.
{"formula": "MgCdZn2Se4", "space_group": "I-42m", "property": "shifts of the vibrations at Γ with pressure", "method": {"name": "harmonic modes at Γ, from force constants by displacements in r²SCAN+rVV10, in cells with 2% less and more volume, with the shape and atoms relaxed", "program": "The DFT code, with our own scripts for the modes and their slopes", "known_error": "In our tests on 14 insulators without moments, half of 62 measured slopes, all under 10 cm⁻¹ per GPa, were met within 0.4, and nine in ten within 1.1."}, "notes": ["A Grüneisen parameter is −d ln ν/d ln V, and a slope is that times the frequency over the bulk modulus, both at zero pressure and 0 K.", "In our tests, two codes' Grüneisen parameters differed by up to 0.15 for lines above 170 cm⁻¹, and mostly by up to 0.4 for those from 90 to 150, and none under 90 was compared. For a line near 90 cm⁻¹ that pressure softens fast, they were −5.9 and −4.4.", "Polar modes are taken at their transverse frequencies.", "The remaining notes are on the crystal's structure and ground state.", "The gap in r²SCAN+rVV10 is typically 20 to 30% too narrow, by our tests."], "structure": {"cell": {"a": 5.795, "c": 11.774}, "sites": [["Mg", "2a", 0, 0, 0], ["Cd", "2b", 0, 0, 0.5], ["Zn", "4d", 0, 0.5, 0.25], ["Se", "8i", 0.2438, 0.2438, 0.1343]], "relaxed_in": "r²SCAN+rVV10", "starting_structure": "a calculated one from the Alexandria database"}, "values": {"highest_mode_slope_cm-1_per_GPa": 9.3, "highest_mode_gruneisen_parameter": 1.77, "least_gruneisen_parameter_of_modes_from_50_cm-1": -1.9, "modes": [{"frequency_cm-1": 58, "symmetry": "E", "allowed_in": "Raman and infrared", "gruneisen_parameter": -1.9, "slope_cm-1_per_GPa": -1.9, "kinetic_energy_and_motion": "Cd 37%, Se 34%, Zn 27%"}, {"frequency_cm-1": 74, "symmetry": "B2", "allowed_in": "Raman and infrared", "gruneisen_parameter": -0.5, "slope_cm-1_per_GPa": -0.6, "kinetic_energy_and_motion": "Cd 46%, Se 41%"}, {"frequency_cm-1": 77, "symmetry": "B1", "allowed_in": "Raman", "gruneisen_parameter": -0.7, "slope_cm-1_per_GPa": -0.9, "kinetic_energy_and_motion": "Zn 70%, Se 30%"}, {"frequency_cm-1": 93, "symmetry": "E", "allowed_in": "Raman and infrared", "gruneisen_parameter": -0.8, "slope_cm-1_per_GPa": -1.2, "kinetic_energy_and_motion": "Se 53%, Zn 30%"}, {"frequency_cm-1": 170, "symmetry": "E", "allowed_in": "Raman and infrared", "gruneisen_parameter": 1.25, "slope_cm-1_per_GPa": 3.6, "kinetic_energy_and_motion": "Zn 36%, Cd 32%, Se 30%"}, {"frequency_cm-1": 170, "symmetry": "A1", "allowed_in": "Raman", "gruneisen_parameter": 1.21, "slope_cm-1_per_GPa": 3.5, "kinetic_energy_and_motion": "Se 100%"}, {"frequency_cm-1": 176, "symmetry": "A2", "allowed_in": "neither Raman nor infrared", "gruneisen_parameter": 1.44, "slope_cm-1_per_GPa": 4.2, "kinetic_energy_and_motion": "Se 100%; stretches Zn–Se"}, {"frequency_cm-1": 188, "symmetry": "A1", "allowed_in": "Raman", "gruneisen_parameter": 1.3, "slope_cm-1_per_GPa": 4.1, "kinetic_energy_and_motion": "Se 100%"}, {"frequency_cm-1": 192, "symmetry": "B2", "allowed_in": "Raman and infrared", "gruneisen_parameter": 1.21, "slope_cm-1_per_GPa": 3.9, "kinetic_energy_and_motion": "Se 45%, Cd 31%, Zn 20%"}, {"frequency_cm-1": 196, "symmetry": "E", "allowed_in": "Raman and infrared", "gruneisen_parameter": 1.86, "slope_cm-1_per_GPa": 6.2, "kinetic_energy_and_motion": "Se 51%, Zn 44%; stretches Zn–Se"}, {"frequency_cm-1": 198, "symmetry": "B2", "allowed_in": "Raman and infrared", "gruneisen_parameter": 1.5, "slope_cm-1_per_GPa": 5.0, "kinetic_energy_and_motion": "Zn 55%, Se 42%; stretches Zn–Se"}, {"frequency_cm-1": 201, "symmetry": "E", "allowed_in": "Raman and infrared", "gruneisen_parameter": 2.08, "slope_cm-1_per_GPa": 7.0, "kinetic_energy_and_motion": "Se 58%, Zn 40%; stretches Zn–Se"}, {"frequency_cm-1": 205, "symmetry": "B1", "allowed_in": "Raman", "gruneisen_parameter": 2.07, "slope_cm-1_per_GPa": 7.2, "kinetic_energy_and_motion": "Se 70%, Zn 30%; stretches Zn–Se"}, {"frequency_cm-1": 285, "symmetry": "E", "allowed_in": "Raman and infrared", "gruneisen_parameter": 1.61, "slope_cm-1_per_GPa": 7.8, "kinetic_energy_and_motion": "Mg 80%, Se 20%; stretches Mg–Se"}, {"frequency_cm-1": 311, "symmetry": "B2", "allowed_in": "Raman and infrared", "gruneisen_parameter": 1.77, "slope_cm-1_per_GPa": 9.3, "kinetic_energy_and_motion": "Mg 82%, Se 18%; stretches Mg–Se"}], "bulk_modulus_GPa": 59, "percent_change_of_axes_for_1_percent_of_volume": {"a": 0.36, "c": 0.28}}, "ground_state": {"method": "r²SCAN+rVV10", "program": "dft", "energy_above_hull_meV_per_atom": 22, "magnetic_order": "none"}, "notes_on_the_results": {"notes": ["A separate calculation of its harmonic spectrum, by frozen waves, found no imaginary mode at its own wavevectors."]}, "run_times": {"this_property": ["r²SCAN+rVV10 relaxation in a fixed cell, 5 runs (8 atoms, 200 k-points): from 7 s to 8 s (both of those: 2 steps) on 16 vCPUs (AMD EPYC), summing to 38 s.", "r²SCAN+rVV10 finite-difference Γ-point phonons with their ground state, 3 runs (8 atoms, 75 k-points): 29 to 37 s each on 16 vCPUs (AMD EPYC), summing to 99 s.", "Together these used 37 vCPU-minutes."]}}